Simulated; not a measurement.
{"formula": "RbMn(CO3)2", "space_group": "P-1", "property": "refractive index and optical absorption", "method": {"name": "r²SCAN+U by independent particles, moved to HSE06's gap, without excitons, local fields, phonons or spin–orbit coupling", "program": "dft", "known_error": "We have no test on magnets, and in our tests on 54 other crystals with direct gaps over 1.2 eV, it missed the refractive index measured below the gap by 3% on average."}, "notes": ["In a magnet one shift for all transitions is crude, and those within an ion's own shell, which colour many such crystals, are missing.", "The onsets share the error of HSE06's gap. In our tests on 44 magnetic insulators of 3d metals, HSE06 missed the measured gap, mostly an edge of absorption, by 0.7 eV on average, and was usually too wide.", "The remaining notes are on the crystal's structure and ground state.", "In our tests on oxides, the gap in r²SCAN with a U missed measured ones by 0.5 eV on average, and was about as often too wide as too narrow.", "r²SCAN+U can choose the wrong magnetic order, or give one to a crystal that really has none."], "caution": "The crystal's structure or ground state is in some doubt; see the notes after the results.", "values": {"refractive_index_at_long_wavelengths": 1.75, "electronic_permittivity": 3.06, "refractive_index_at_589_nm": 1.81, "refractive_index_at_589_nm_by_polarisation": {"at 43° from c": 1.56, "at 47° from c": 1.85, "at 21° from a": 2.0}, "birefringence_at_long_wavelengths": 0.355, "birefringence_at_589_nm": 0.431, "abbe_number": 14, "onset_of_direct_absorption_at_1_per_μm_eV": 3.09, "onset_above_band_gap_eV": 0.11, "onset_of_direct_absorption_at_10_per_μm_eV": 3.55, "direct_absorption_at_589_nm_per_μm": 0, "efficiency_of_an_ideal_solar_cell_0.5_μm_thick_by_direct_absorption_percent": 2.6}, "structure": {"cell": {"a": 4.705, "b": 4.919, "c": 6.917, "alpha": 92.51, "beta": 107.42, "gamma": 118.16}, "sites": [["Rb", "1a", 0, 0, 0], ["Mn", "1g", 0, 0.5, 0.5], ["C", "2i", 0.449, 0.2416, 0.6753], ["O", "2i", 0.2066, 0.2975, 0.6798], ["O", "2i", 0.2696, 0.5244, 0.331], ["O", "2i", 0.4165, 0.9764, 0.6953]], "relaxed_in": "r²SCAN+U (U = 1.7 eV on Mn)", "starting_structure": "a guess, made by putting other elements into another crystal's structure, and relaxing or resizing it with learned potentials"}, "ground_state": {"method": "r²SCAN+U", "program": "dft", "energy_above_hull_meV_per_atom": 0, "magnetic_order": "antiferromagnetic"}, "notes_on_the_results": {"notes": ["Every transition is moved up by 1.46 eV, which makes the least direct gap 3.07 eV, as in HSE06. The band gap in HSE06 is 2.98 eV, and without phonons nothing is absorbed between the two.", "The transition across r²SCAN+U's least direct gap is forbidden or nearly so: its Kane energy 2|p|²/m is under 0.01 eV. No transition at that point up to 3.0 eV higher has a mean Kane energy of 1 eV.", "Some polarisation reaches 1 per μm at 3.07 eV, and at 4.87 eV all of them do, a spread of 1.80 eV. The first polarisation lies at 27° from c and the last at 52° from c, 70° apart. In between, the strongest absorption falls back to 0.01 per μm, at 3.39 eV.", "Up to 10 eV, the mean ε₂, smoothed by 0.1 eV, has peaks of 3.4 at 3.8 eV, 1.3 at 5.0 eV, 1.1 at 6.0 eV and 2.0 at 7.5 eV.", "Sunlight (AM1.5G) offers 2.0 mA/cm² above the band gap of 2.98 eV, of which a film 500 nm thick on a mirror, with no reflection at its front, absorbs 1.0 by direct transitions. With only the radiative loss of a perfect absorber with that gap, a film's efficiency would be 2.6%.", "The remaining notes are on the crystal's structure and ground state.", "Learned potentials relaxed some other structures of this formula and put them higher, and DFT didn't calculate them, so one may still be lower."]}, "run_times": {"this_property": ["HSE06 single point with band energies (20 atoms, 45 k-points, bands at 8 k-points, spin-polarised): 56 s on 16 vCPUs (Intel Xeon).", "r²SCAN+U single point with independent-particle optics (20 atoms, 160 k-points, 80-point k-mesh for the optics, 136 bands, k·p interpolation between the k-points, spin-polarised): 28 s on 16 vCPUs (AMD EPYC).", "r²SCAN+U single point with independent-particle optics (20 atoms, 160 k-points, 1 k-point for the optics, 39 empty bands, spin-polarised): 47 s on 16 vCPUs (Intel Xeon).", "Together these used 35 vCPU-minutes."]}}